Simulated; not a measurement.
{"formula": "C3H5N5O3Zn", "space_group": "Cc", "property": "second-order optical susceptibility", "method": {"name": "r²SCAN perturbation theory to third order, for the electrons at low frequency with the ions held, on the structure from r²SCAN+rVV10", "program": "The DFT code, with our own scripts for the figures over directions", "known_error": "In our tests on 17 crystals with gaps over 1.5 eV in r²SCAN, a main entry was typically 15% from the one measured with infrared light and at worst 3 times it, in NaNO₂, and small entries were far rougher."}, "notes": ["The response has local fields but no excitons, and keeps r²SCAN's own gap, which is about 5.2 eV on its k-mesh, though a mesh can miss the band edges.", "d is half of χ⁽²⁾, in Voigt's notation with x along a, y along b and z normal to both. Symmetry, and Kleinman's at low frequency, gives the entries that aren't listed, and all change sign in the inverted crystal.", "A powder's d is Kurtz and Perry's root mean square over orientations, which ignores phase matching. The largest d is a size, without its sign.", "Miller's ratio is the powder's d over the cube of the mean linear susceptibility.", "The groups that contain hydrogen are held in one orientation here. In a real crystal such groups often turn or are disordered, which can average their share of the effect away.", "r²SCAN can make the gap of an oxide of Zn far too narrow and the electrons' response too large, as in our tests it made ZnO's d₃₃ three times what Zu et al. (arXiv:2304.14532) measured.", "The remaining notes are on the crystal's structure and ground state.", "The gap in r²SCAN+rVV10 is typically 20 to 30% too narrow, by our tests."], "values": {"powder_d_pm_per_V": 2.04, "largest_d_with_pump_and_harmonic_polarised_alike_pm_per_V": 3.19, "light_polarised_for_that_d": "at θ = 63° from z and φ = 0° from x", "d_pm_per_V": {"d12": -2.33, "d11": 1.86, "d31": 1.62, "d32": -1.52, "d33": -0.38, "d13": 0.31}, "refractive_indices_for_light_polarised": {"along c": 1.53, "along b": 1.71, "at θ = 66° from z and φ = 0° from x": 1.766}, "miller_ratio_pm_per_V": 0.353}, "structure": {"cell": {"a": 9.452, "b": 9.374, "c": 7.844, "beta": 113.2}, "sites": [["Zn", "4a", 0.0001, 0.0876, -0.0004], ["C", "4a", 0.0308, 0.3573, 0.8279], ["C", "4a", 0.2758, 0.2197, 0.2597], ["C", "4a", 0.3125, 0.0143, 0.6742], ["O", "4a", 0.1713, 0.3396, 0.89], ["O", "4a", 0.1874, 0.3143, 0.2716], ["O", "4a", 0.2642, 0.1327, 0.6071], ["N", "4a", 0.2169, 0.0934, 0.175], ["N", "4a", 0.3651, 0.4183, 0.6506], ["N", "4a", 0.4309, 0.2451, 0.3338], ["N", "4a", 0.4461, 0.4035, 0.8494], ["N", "4a", 0.4678, 0.0137, 0.2503], ["H", "4a", 0.0417, 0.4348, 0.2476], ["H", "4a", 0.0444, 0.1535, 0.3749], ["H", "4a", 0.2961, 0.3303, 0.6046], ["H", "4a", 0.2962, 0.4936, 0.125], ["H", "4a", 0.3753, 0.347, 0.8951]], "relaxed_in": "r²SCAN+rVV10", "starting_structure": "a measured one from the Crystallography Open Database"}, "ground_state": {"method": "r²SCAN+rVV10", "program": "dft", "energy_above_hull_meV_per_atom": 60, "magnetic_order": "none"}, "run_times": {"this_property": ["r²SCAN DFPT Raman tensors and χ⁽²⁾ with their ground state (34 atoms, 18 k-points, 3×3×3 k-mesh for the density and further k-points of its own for the field's response): 53 s on 16 vCPUs (Intel Xeon)."]}}